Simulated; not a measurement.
{"formula": "Hf3Ni3Bi4", "space_group": "I-43d", "property": "elastic stiffness", "method": {"name": "r²SCAN, from the stresses under strains of about 1% with the atoms relaxed, at 0 K", "program": "dft", "known_error": "In our tests of r²SCAN on semiconductors and insulators without moments, the bulk modulus was typically 6% from the measured one (167 crystals), and the shear modulus 4%, mostly too high (57)."}, "notes": ["The constants are the independent ones, in Voigt's notation.", "The first three moduli are a polycrystal's, as Hill's means of Reuss's and Voigt's bounds, and they give the sound speeds and the Debye temperature. The hydrostatic bulk modulus is a single crystal's, in the limit of zero pressure. The minimum conductivity is Cahill's estimate of what vibrations alone would carry in the same solid fully disordered, at high temperature, and isn't the crystal's.", "An elastically stable crystal can still have unstable vibrations.", "The values leave out spin–orbit coupling.", "The remaining notes are on the crystal's structure and ground state.", "With spin–orbit coupling a gap in r²SCAN is usually too narrow, so it needn't be nearer the real one than the gap without."], "caution": "The crystal's structure or ground state is in some doubt; see the notes after the results.", "structure": {"cell": {"a": 9.269}, "sites": [["Hf", "12a", 0.375, 0, 0.25], ["Ni", "12b", 0.875, 0, 0.25], ["Bi", "16c", 0.0843, 0.0843, 0.0843]], "relaxed_in": "r²SCAN", "starting_structure": "a calculated one from the Open Quantum Materials Database"}, "values": {"bulk_modulus_GPa": 118, "shear_modulus_GPa": 56.7, "young_modulus_GPa": 147, "poisson_ratio": 0.29, "elastically_stable": true, "elastic_constants_GPa": {"C11": 207, "C12": 73.0, "C44": 50.7}, "density_g_per_cm3": 12.9, "hydrostatic_bulk_modulus_GPa": 118, "bulk_modulus_bounds_GPa": [118, 118], "shear_modulus_bounds_GPa": [56.2, 57.3], "universal_anisotropy_index": 0.1, "bulk_over_shear_modulus": 2.08, "young_moduli_along_x_y_z_GPa": [169, 169, 169], "linear_compressibilities_along_x_y_z_per_TPa": [2.83, 2.83, 2.83], "longitudinal_sound_speed_km_per_s": 3.87, "transverse_sound_speed_km_per_s": 2.1, "mean_sound_speed_km_per_s": 2.34, "debye_temperature_K": 257, "minimum_lattice_thermal_conductivity_W_per_m_K": 0.61}, "ground_state": {"method": "r²SCAN", "program": "dft", "energy_above_hull_meV_per_atom": 110, "magnetic_order": "none"}, "notes_on_the_results": {"notes": ["The remaining notes are on the crystal's structure and ground state.", "The ground state's band edges weren't searched for again with spin–orbit coupling, so its gap with that may be too wide.", "Spin–orbit coupling narrows the gap in r²SCAN little, if at all. In our tests on such compounds of Pb, Bi or Po, that gap was typically 20 to 30% narrower than HSE06's, which may itself be too wide."]}, "run_times": {"this_property": ["r²SCAN relaxation in a fixed cell for the elastic constants, 3 runs (20 atoms, 5×5×5 k-mesh): from 12 s (1 step) to 1.9 min (4 steps) on 16 vCPUs (Intel Xeon), summing to 3.5 min."]}}